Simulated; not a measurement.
{"defect": "a vacancy of O", "passivant": "2 La in place of 2 Hf beside it", "place": "2.0 Å into the amorphous HfO₂ from interface 1, amorphous In₂O₃ under amorphous HfO₂", "stack": "amorphous HfO₂ on amorphous In₂O₃", "series": ["the passivants of one O vacancy (at O224, a vacancy of O) in a stack of amorphous HfO₂ on amorphous In₂O₃, by the passivant", "2 La in place of 2 Hf beside it at the O vacancy of amorphous HfO₂ in a stack of amorphous HfO₂ on amorphous In₂O₃, by its depth at interface 1, amorphous In₂O₃ under amorphous HfO₂"], "model": "The clean cell has 250 atoms and is 11.0 × 11.0 Å in the plane. It repeats 14 Å of amorphous In₂O₃ and 12 Å of amorphous HfO₂, with no vacuum. The periodic stack has 14 Å of amorphous In₂O₃ and 12 Å of amorphous HfO₂, with two abrupt interfaces and no hydrogen. Both glasses were melted and quenched together, with walls to keep their cations from mixing, on the learned potential NEP89, and then annealed on the learned potential PET-MAD, while a restraint kept the layers from polarising along the normal. This one was chosen from 8 that r²SCAN relaxed, by their energies, gaps, built-in fields and odd coordinations. r²SCAN aged it by keeping whichever of 420 local disturbances lowered it without ordering the glass further, and relaxed its atoms and its period at a fixed area. It is one model of many possible local structures.", "method": "Plane-wave PAW DFT in our DFT code, with waves that fade out about a cutoff of 510 eV and end at 561, the one k-point (¼, ¼, ¼) and 0.01 eV of Gaussian smearing. The meta-GGA r²SCAN and the screened hybrid HSE06 each relaxed all the atoms, at a fixed lattice. The learned potential PET-MAD, which knows no charge, relaxed 40 starts of the bare defect and 112 with the passivant, and proposed their forms. Rough neutral single points, and then the relaxed states' orbitals, suggested which charges could be stable with the Fermi level between about -0.3 and 3.6 eV on HSE06's scale below. No charge past ±4 was tried, nor past ±2 in a cell that differs from the clean one only by an O atom or an added H. r²SCAN relaxed the likeliest forms, and any that were built by rule, with the charge +2, +1 or 0 when bare and +4, +3, +2, +1 or 0 with the passivant. In each charge that the bare defect or the passivated one held, it also relaxed any new form among the lowest two that another learned potential found from those forms and 32 or more distortions. For the bare and the passivated defect that search had two rounds, whose starts and forms are counted together, repeats included. The second had more and other distortions, and handed up to twice as many forms to r²SCAN. HSE06 relaxed the lowest of them, and further starts. Each charge's lowest state was then solved again with a free spin and a search for lower electronic states. A charge counts only if it stays at the defect, and its periodic images are removed by this study's own solution of Komsa and Pasquarello's model for layered dielectrics. The single points are only of the charges that HSE06 holds. So small a cell can't show a shallow level. A layer's band edges are calculated apart, in the same functional on a k-mesh, and lined up by the potential at its inner atoms. They are the bulk material's, and lack a thin layer's confinement, though a monolayer's are those of the lone sheet. A crystal's have r²SCAN's shift from spin–orbit coupling, which nothing else has, and a glass's lie in the tails of its bands. No energy has vibrations or temperature.", "known_errors": "Against 10 measured activation energies of H₂'s reaction with dangling bonds and of the H's loss, with zero-point terms, HSE06 was 0.35 eV off on average (16% of their size). That missed our marks, but beat predicting no change between like cases. The others' mean misses were: HISS 0.36 eV (17%), r²SCAN 0.39 eV (18%). At the Si and Ge of a channel, its barriers counted from H₂ in the gas were on average 0.33 eV too low (21%), and its energies to free an H atom 0.48 eV too high (18%). Some of the measured barriers count from H₂ dissolved in the oxide, which could move that first error by 0.1 eV (6%) either way. Those are all in Si, SiGe, SiC or SiO₂, and no other material's, passivant's or step's energy was checked. r²SCAN's anharmonic X–H stretches were on average 2.6% from 12 measured ones, some of them on free surfaces. That failed our check, as it did no better between like cases than predicting no change. Against 10 measured levels of dangling bonds at Si and SiC under SiO₂, HSE06 was 0.58 eV off on average (28% of the gap). That failed our check, as it did no better between like cases than predicting no change. On Si its +1/0 levels were on average 0.31 eV too low (28%), and its 0/−1 levels 0.13 eV too high (12%). On SiC those of a C adatom over a second-layer C, which may not be the measured centre, were 2.01 eV too high (62%). Against 46 measured levels of main-group defects in bulk crystals, placed in the middle of such stacks' channels, HSE06 gave a value for 43, and was 0.13 eV off on average (7% of the gap). That missed our marks, but beat predicting no change between like cases. Against 24 measured levels of transition metals placed likewise, HSE06 was 0.18 eV off on average (13% of the gap). That passed our check. Against 9 measured levels in insulators, which are less surely assigned, HSE06 gave a value for 7, and was 0.54 eV off on average (8% of the insulator's calculated gap), mostly too low. That missed our marks, but beat predicting no change between like cases. Against 36 measured valence offsets at insulators, HSE06 was 0.73 eV off on average (36% of their size), mostly too low. That missed our marks, but beat predicting no change between like cases. HSE06's isotropic hyperfine couplings were a median of 22% from 9 measured ones. That missed our marks, but beat predicting no change between like cases. A 4×4 k-mesh moved r²SCAN's formation energies of seven defects by up to 0.03 eV (about 1%) in a stack on Si that is 12 Å wide, and a Si vacancy's by 0.18 eV (about 5%) in one of 11 Å. The search for forms had one round unless the method says two, and it can miss a lower one, above all in a glass. After one round, a harder search put some charge over 0.1 eV lower in r²SCAN in 18 of 70 random defects, by 0.55 eV on average (19% of those formation energies) and up to 1.3. After two, a third round did so in 8 of 50 others, by 0.47 eV on average (23% of those formation energies) and up to 1.0. A state with fewer than two unpaired electrons had our DFT code's light search for lower electronic states, and its standard one lowered none of 180 such states. In 139 defects, VASP's r²SCAN levels on the same structures differed by 0.02 eV on average (0.8% of the first layer's HSE06 gap). In 73 cases drawn at random, a wider search from another seed found a passivated form over 0.1 eV lower in r²SCAN for 21, by up to 3.44 eV (74% of its binding energy). In 69 cases, VASP's r²SCAN binding energy on the same structures differed by 0.03 eV on average (0.5%).", "notes": ["Bare: No vacancy was annealed. An ionic glass can close up around an ionised one, so charge +2 may reach lower forms, which would raise its levels. In two bulk cells of amorphous IGZO, anneals gained 0.5 to 0.9 eV, though much of that may have been the glass's own ageing.", "Bare: The defect may have further levels in its own layer's wider gap, since a charge whose orbital lies in the bands of amorphous In₂O₃ can't be kept on it here.", "Bare: At a level outside the gap of amorphous In₂O₃, one of the two charges would in time give its carrier to those bands. It stays at the defect here, since this thin cell's gap is wider or its own atoms hold it.", "With the passivant: Other charges were tried only in r²SCAN, which gave none that HSE06 took up. This cell can't show a shallow level.", "With the passivant: The defect may have further levels in its own layer's wider gap, since a charge whose orbital lies in the bands of amorphous In₂O₃ can't be kept on it here.", "Bare: In HSE06's charge +2 the atoms that have moved or rebonded reach nearly or right across the cell, so that form may need its own periodic images. "], "conventions": "Edges, levels and orbitals count from each functional's own valence edge of amorphous In₂O₃, where that layer comes nearest to the bare defect. A built-in field makes that edge vary with depth, which moves any energy that changes the charge. A binding energy is what it takes to remove the passivant, and a reaction energy is negative where passivation gives energy off. A solid element has its r²SCAN structure, a dense k-mesh, and no spin unless it's Cr, Mn, Fe, Co or Ni. A hybrid's energy for a metal is a doubtful zero, as the program often warned there of an unstable state, and its search lowered Co and Ni by 0.1 to 0.3 eV an atom. An energy at an edge or at mid-gap has the Fermi level there in amorphous In₂O₃, and each defect in its lowest held charge. Atoms keep their numbers in the clean stack, added ones follow those, and z runs across the layers. Each near atom is at its periodic image nearest the defect, so a bond may cross the cell's edge. An IAO charge is an atom's charge in our DFT code's intrinsic atomic orbitals.", "band_edges_eV": {"HSE06": {"amorphous In₂O₃": {"valence": 0.0, "conduction": 2.04}, "amorphous HfO₂": {"valence": -0.28, "conduction": 5.27}}, "HISS": {"amorphous In₂O₃": {"valence": 0.0, "conduction": 2.96}, "amorphous HfO₂": {"valence": -0.31, "conduction": 6.05}}, "TASK": {"amorphous In₂O₃": {"valence": 0.0, "conduction": 2.02}, "amorphous HfO₂": {"valence": -0.29, "conduction": 5.03}}, "r²SCAN": {"amorphous In₂O₃": {"valence": 0.0, "conduction": 1.12}, "amorphous HfO₂": {"valence": -0.28, "conduction": 4.16}}}, "reaction_energy_at_mid-gap_eV": {"exchanging atoms with double hcp La and hcp Hf": {"HSE06": 4.77, "HISS": 4.83, "r²SCAN": 4.16}}, "effect on the gap of amorphous In₂O₃": {"bare, it has the charge +2 across the gap, as a fixed charge or an ionised donor; with the passivant, it is neutral across the gap": ["HSE06", "HISS", "r²SCAN"]}, "lowest_held_charges_as_the_Fermi_level_rises_through_that_gap": {"bare": {"HSE06": ["+2"], "HISS": ["+2"], "TASK": ["+2"], "r²SCAN": ["+2"]}, "passivated": {"HSE06": ["0"], "HISS": ["0"], "r²SCAN": ["0"]}}, "charge_transition_levels_eV": {"bare": {"+2/0": {"HSE06": 3.18, "HISS": 3.77, "TASK": 2.66}}, "passivated": "No deep level was found."}, "agreement_of_the_functionals": {"all_give_the_reaction_with_the_elements_one_sign": true, "all_give_one_effect_on_the_gap": true}, "bare_at_mid-gap_in_HSE06": [{"charge": "+2", "net_spin_moment_mu_B": 0, "atoms": [{"atom": "Hf145", "bonds_angstrom": {"O207": 1.976, "O231": 2.004, "O204": 2.011, "O191": 2.016, "O68": 2.203}, "iao_charge": 1.59, "iao_charge_in_the_clean_stack": 1.61}, {"atom": "In31", "bonds_angstrom": {"O237": 2.049, "O56": 2.054, "O190": 2.114, "O191": 2.159, "O218": 2.26}, "iao_charge": 1.17, "iao_charge_in_the_clean_stack": 1.18}, {"atom": "Hf139", "bonds_angstrom": {"O197": 1.973, "O107": 2.032, "O237": 2.037, "O113": 2.083, "O243": 2.42, "O250": 2.424, "O220": 2.727}, "iao_charge": 1.61, "iao_charge_in_the_clean_stack": 1.65}, {"atom": "Hf149", "bonds_angstrom": {"O243": 1.973, "O93": 2.025, "O190": 2.044, "O95": 2.097, "O218": 2.164, "O219": 2.584}, "iao_charge": 1.54, "iao_charge_in_the_clean_stack": 1.56}, {"atom": "O129", "bonds_angstrom": {"Hf169": 2.054, "Hf131": 2.107, "Hf166": 2.119}, "bond_angles_degrees": [102.8, 104.1, 121.2], "iao_charge": -0.77, "iao_charge_in_the_clean_stack": -0.78}, {"atom": "Hf147", "bonds_angstrom": {"O190": 1.999, "O203": 2.064, "O201": 2.144, "O174": 2.169, "O102": 2.172, "O185": 2.197}, "iao_charge": 1.66, "iao_charge_in_the_clean_stack": 1.64}, {"atom": "Hf166", "bonds_angstrom": {"O177": 2.04, "O174": 2.072, "O129": 2.119, "O183": 2.126, "O68": 2.185, "O204": 2.217, "O98": 2.276}, "iao_charge": 1.53, "iao_charge_in_the_clean_stack": 1.5}, {"atom": "O197", "bonds_angstrom": {"Hf139": 1.973, "Hf141": 1.979}, "bond_angles_degrees": [111.5], "iao_charge": -0.74, "iao_charge_in_the_clean_stack": -0.74}], "distances_across_the_defect_angstrom": {"In31–Hf149": 3.09, "Hf145–In31": 3.57, "In31–Hf139": 3.6, "Hf139–Hf149": 4.12, "Hf145–Hf139": 4.56, "Hf145–Hf149": 4.97}, "new_bonds_angstrom": {"In29–O116": 2.44, "In31–O218": 2.26, "Hf139–O220": 2.73, "Hf139–O250": 2.42, "Hf149–O219": 2.58}, "broken_bonds_angstrom": {"O129–Hf147": 3.03, "Hf166–O197": 3.22}, "largest_move_of_a_host_atom_angstrom": {"within 5 Å": 0.65, "beyond": 0.35}, "included_correction_for_periodic_images_eV": 0.17}], "passivated_in_HSE06": [{"charge": "0", "net_spin_moment_mu_B": 0, "atoms": [{"atom": "La251", "bonds_angstrom": {"O207": 2.244, "O191": 2.246, "O204": 2.307, "O231": 2.37, "O68": 2.396}, "iao_charge": 1.13}, {"atom": "La252", "bonds_angstrom": {"O107": 2.295, "O197": 2.307, "O237": 2.315, "O113": 2.321, "O243": 2.596, "O250": 2.668, "O220": 2.838}, "iao_charge": 1.11}, {"atom": "In31", "bonds_angstrom": {"O237": 2.015, "O56": 2.027, "O191": 2.071, "O190": 2.123, "O218": 2.248}, "iao_charge": 1.14, "iao_charge_in_the_clean_stack": 1.18}, {"atom": "Hf149", "bonds_angstrom": {"O243": 1.944, "O93": 2.007, "O190": 2.009, "O218": 2.103, "O95": 2.109}, "iao_charge": 1.5, "iao_charge_in_the_clean_stack": 1.56}, {"atom": "In24", "bonds_angstrom": {"O107": 2.016, "O202": 2.103, "O68": 2.131, "O84": 2.143, "O174": 2.28}, "iao_charge": 1.21, "iao_charge_in_the_clean_stack": 1.22}, {"atom": "O61", "bonds_angstrom": {"In5": 2.114, "In7": 2.154, "In12": 2.313, "In51": 2.483}, "bond_angles_degrees": [89.1, 100.1, 103.8, 103.9, 116.2, 137.4], "iao_charge": -0.82, "iao_charge_in_the_clean_stack": -0.83}, {"atom": "O129", "bonds_angstrom": {"Hf169": 2.059, "Hf131": 2.06, "Hf166": 2.199}, "bond_angles_degrees": [100.6, 101.3, 126.6], "iao_charge": -0.78, "iao_charge_in_the_clean_stack": -0.78}, {"atom": "Hf147", "bonds_angstrom": {"O190": 1.98, "O203": 2.098, "O174": 2.106, "O102": 2.117, "O201": 2.124, "O185": 2.218}, "iao_charge": 1.63, "iao_charge_in_the_clean_stack": 1.64}], "distances_across_the_defect_angstrom": {"In31–Hf149": 3.11}, "new_bonds_angstrom": {"In29–O116": 2.43, "In31–O218": 2.25, "In51–O61": 2.48, "O68–La251": 2.4, "O107–La252": 2.3, "O113–La252": 2.32, "O119–Hf164": 2.73, "O191–La251": 2.25, "O197–La252": 2.31, "O204–La251": 2.31, "O207–La251": 2.24, "O220–La252": 2.84, "O231–La251": 2.37, "O237–La252": 2.31, "O243–La252": 2.6, "O250–La252": 2.67}, "broken_bonds_angstrom": {"In24–O61": 3.28, "O129–Hf147": 3.25}, "largest_move_of_a_host_atom_angstrom": {"within 5 Å": 0.8, "beyond": 0.37}, "localised_orbitals": [{"eV": 5.06, "spin": "both", "filling": 0.0, "share_on_the_near_atoms": 0.5, "largest_shares": {"In31": 0.1, "O218": 0.07, "La251": 0.07, "La252": 0.04}}], "included_correction_for_periodic_images_eV": 0.0, "near_atoms_angstrom": {"O197": [1.58, -1.22, 0.43], "La251": [0.5, 1.95, 0.64], "La252": [0.11, -1.9, -1.22], "O191": [-1.15, 2.07, -0.88], "O237": [-1.58, -0.5, -1.96], "In31": [-2.51, 0.55, -0.52], "O204": [1.93, 0.92, 2.12], "O243": [-1.41, -2.54, 0.78], "O218": [-2.48, 0.66, 1.73], "O68": [2.69, 1.66, -0.27], "O107": [1.63, -0.9, -2.63], "Hf149": [-2.57, -1.44, 1.88], "O207": [-0.71, 2.5, 2.45], "In24": [2.94, 0.51, -2.05], "O190": [-3.62, -1.12, 0.2], "Hf141": [2.61, -2.79, 0.93], "Hf166": [3.78, 0.45, 1.19], "O95": [-1.67, -0.77, 3.67], "O250": [2.14, -3.62, -1.0], "O113": [-0.63, -4.09, -1.36], "O174": [4.32, -0.56, -0.58], "O231": [1.58, 4.06, 0.66], "O202": [2.29, 2.24, -3.05], "O56": [-4.17, 1.72, -0.46], "O220": [-0.79, -2.39, -3.86], "In12": [1.37, -1.9, -4.43], "O185": [-4.4, -0.83, -2.34], "O55": [-0.88, 4.95, 0.48], "Hf131": [-4.36, 1.93, 1.94], "O203": [-3.7, -3.5, -0.89], "In5": [1.16, 1.85, -4.69], "O93": [-4.1, -2.5, 2.63], "O129": [-5.17, 0.03, 1.88], "Hf147": [-5.17, -2.02, -0.64], "O61": [2.23, 0.1, -5.22], "O84": [4.52, 0.41, -3.5], "O201": [4.68, -3.27, 0.63], "O102": [5.01, -3.13, -2.25], "Hf169": [5.43, -1.18, 3.5], "In7": [4.17, 0.94, -5.62], "In51": [1.36, -0.47, -7.48]}}], "higher_forms_with_the_passivant": {"charge 0": {"r²SCAN": [{"eV_higher": 0.06, "net_spin_moment_mu_B": 0, "new_bonds_angstrom": {"In13–O174": 2.15, "In29–O116": 2.31, "In31–O185": 2.25, "In51–O61": 2.3, "O55–La251": 3.02, "O68–La251": 2.45, "O107–La252": 2.28, "O113–La252": 2.33, "O191–La251": 2.27, "O197–La252": 2.38, "O204–La251": 2.33, "O207–La251": 2.22, "O231–La251": 2.35, "O237–La252": 2.32, "O243–La252": 2.52, "O250–La252": 2.74}, "broken_bonds_angstrom": {"In3–O185": 3.26, "In13–O90": 3.08, "In24–O61": 3.14, "In42–O81": 2.75, "In51–O83": 2.83}}, {"eV_higher": 0.13, "net_spin_moment_mu_B": 0, "new_bonds_angstrom": {"In13–O174": 2.13, "In29–O116": 2.36, "In31–O185": 2.2, "O55–La251": 3.1, "O68–La251": 2.5, "O107–La252": 2.27, "O113–La252": 2.33, "Hf149–O219": 2.8, "Hf169–O218": 2.82, "O191–La251": 2.26, "O197–La252": 2.35, "O204–La251": 2.32, "O207–La251": 2.24, "O231–La251": 2.34, "O237–La252": 2.35, "O243–La252": 2.51, "O250–La252": 2.73}, "broken_bonds_angstrom": {"In3–O185": 3.33, "In13–O90": 3.34, "In24–O174": 2.83}}]}}, "charges_tried_and_not_held_with_the_passivant": {"r²SCAN": {"+4": "a hole lay in the stack's own filled states, wholly or in part", "+3": "the charge or a change of bonds went elsewhere in the stack", "+2": "the charge or a change of bonds went elsewhere in the stack", "+1": "the charge or a change of bonds went elsewhere in the stack"}}, "run_times": ["r²SCAN relaxation in our DFT code, 29 runs (249 to 250 atoms): 114 to 2,042 s each on 16 vCPUs (AMD EPYC, AMD EPYC 9755, Intel Xeon, Intel Xeon 6975P-C).", "search of the defect's forms with the learned potential PET-MAD, 4 runs (249 atoms): 273 to 496 s each on 16 vCPUs (Intel Xeon).", "r²SCAN single point with a search for lower states in our DFT code, 3 runs (249 to 250 atoms): 163 to 603 s each on 32 vCPUs (AMD EPYC, Intel Xeon).", "r²SCAN rough single points on the proposed forms in our DFT code, 9 runs (249 atoms): 85 to 568 s each on 16 vCPUs (AMD EPYC, Intel Xeon).", "relaxations with a learned potential, and not DFT, 4 runs (249 atoms): 11 to 18 s each on one shared H100.", "HSE06 relaxation in our DFT code, 4 runs (249 to 250 atoms): 20 to 52 s each on one H200.", "HSE06 single point with a search for lower states in our DFT code, 3 runs (249 to 250 atoms): 55 to 59 s each on one H200.", "HISS single point with a search for lower states in our DFT code, 3 runs (249 to 250 atoms): 73 to 83 s each on one H200.", "TASK single point with a search for lower states in our DFT code, 3 runs (249 to 250 atoms): 154 to 370 s each on 32 vCPUs (AMD EPYC).", "HSE06 relaxation in our DFT code (249 atoms): 30 s on one H100.", "HSE06 single point with a search for lower states in our DFT code (249 atoms): 66 s on one H100.", "HISS single point with a search for lower states in our DFT code (249 atoms): 84 s on one H100.", "r²SCAN relaxation in our DFT code (250 atoms): 23 s on one H100."]}